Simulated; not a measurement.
{"formula": "CaAl2O4", "space_group": "P2_1/c", "property": "large polarons", "method": {"name": "r²SCAN, by Fröhlich's model and Feynman's solution of it, from the band masses, the Born charges and the vibrations at Γ", "program": "dft", "known_error": "In our tests on six simple semiconductors and halides, the electrons' coupling lay within 20% of the value that follows from measurements in five (listed by Devreese, arXiv:cond-mat/0004497) and was half of it in CuCl (whose measured phonon we took from memory), and holes, edges of d or f bands and compounds of Pb, Bi or Po weren't tested."}, "notes": ["Masses are in electron masses, at the polar phonons' energy from each band edge, and α is the Fröhlich coupling. The model leaves out short-range forces, which can trap a carrier whatever its α.", "Here k is in the reciprocal vectors of the cell that is given.", "The remaining notes are on the crystal's structure and ground state.", "The measured crystal that matches it was made under high pressure, and may be only metastable at normal pressure.", "A real form can lie above another if it is made at high pressure or temperature. DFT can also misrank two forms, as r²SCAN puts rutile above anatase, and hcp Co above bcc.", "The gap in r²SCAN is typically 20 to 30% too narrow, by our tests."], "caution": "Some of these results are doubtful; see the notes after them.", "values": {"electron_frohlich_coupling": 2.6, "electron_polaron_binding_meV": 161, "electron_polaron_mass_m_e": 0.73, "hole_frohlich_coupling": null, "hole_polaron_binding_meV": null, "hole_polaron_mass_m_e": null, "mean_longitudinal_polar_phonon_meV": 60}, "structure": {"cell": {"a": 7.937, "b": 8.604, "c": 10.274, "beta": 94.99}, "sites": [["Ca", "4e", 0.0008, 0.2141, 0.128], ["Ca", "4e", 0.4653, 0.2413, 0.1461], ["Al", "4e", 0.1787, 0.5559, 0.1388], ["Al", "4e", 0.2255, 0.0591, 0.3682], ["Al", "4e", 0.2934, 0.6081, 0.6162], ["Al", "4e", 0.304, 0.0976, 0.8901], ["O", "4e", 0.0212, 0.5156, 0.8301], ["O", "4e", 0.151, 0.7424, 0.0726], ["O", "4e", 0.2147, 0.0654, 0.0393], ["O", "4e", 0.23, 0.2442, 0.2921], ["O", "4e", 0.2712, 0.0777, 0.5376], ["O", "4e", 0.2844, 0.5752, 0.2974], ["O", "4e", 0.3495, 0.5665, 0.7824], ["O", "4e", 0.4886, 0.6578, 0.5612]], "relaxed_in": "r²SCAN", "starting_structure": "a measured one from the Crystallography Open Database"}, "ground_state": {"method": "r²SCAN", "program": "dft", "energy_above_hull_meV_per_atom": 10, "magnetic_order": "none"}, "notes_on_the_results": {"notes": ["ε∞ is 2.81 and ε₀ is 9.40, and 1/ε∞ − 1/ε₀, as a mean over directions, is 0.248. The longitudinal polar modes that screen most lie between 26 and 115 meV. One mean stands for them only roughly.", "Electrons, at Γ: the conductivity mass is 0.43, and α uses ⟨√m⟩² = 0.43. Summed over the polar modes, α is 2.60, and with a mean phonon of 60 meV the length √(ħ/2mω) is 12.1 Å. The polaron is bound by 161 meV, and its mass is 0.73.", "Holes, at the zone-boundary point k = (0.5, 0.5, −0.5): the conductivity mass is 21, and α uses ⟨√m⟩² = 28, over 2 bands. Summed over the polar modes, α is 21.09, and with a mean phonon of 60 meV the length √(ħ/2mω) is 1.5 Å. The polaron is bound by 2980 meV, and its mass is 120000. With the band's anisotropy, the coupling is taken to add to the polaron's mass as α = 23.41 would in a round band. The bands' mixing, which is left out, would make the polaron heavier. By direction and band, the masses run from about 11 to 85 or more, so one mass stands for them only roughly. The polaron's binding and mass are unsure, since so strongly coupled a carrier may well trap itself and hop, which a large polaron's model doesn't describe. None of these numbers for the holes counts as a value, since in r²SCAN another valley at a point near k = (0, 0.33, 0), or a flat stretch of the band, lies within 0.05 eV of their edge, and the model leaves that out.", "The remaining notes are on the crystal's structure and ground state.", "The crystal lies 10 meV per atom above another structure of this formula, one from the Materials Project in space group P2_1/m."]}, "run_times": {"this_property": ["r²SCAN DFPT Γ-point phonons, permittivity and Born charges with their ground state (56 atoms, 18 k-points, further k-points of its own for the field's response): 2.3 min on 16 vCPUs (AMD EPYC).", "r²SCAN single point with band energies, 4 runs (56 atoms, 18 k-points): from 16 s (bands at 9 k-points) to 66 s (bands at 105 k-points) on 16 vCPUs (AMD EPYC), summing to 2.6 min.", "Together these used 78 vCPU-minutes."]}}